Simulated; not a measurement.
{"formula": "Li3Bi2ScS6", "space_group": "C2/m", "property": "orbital make-up of the electronic states", "method": {"name": "r²SCAN, with Löwdin's projections of the states", "program": "our DFT code", "known_error": "In our tests on 61 crystals, our DFT code and VASP agreed within 0.05 eV on a centre and 1 point on a share nine times in ten, but another choice of orbitals often changes a share by 10 to 60% of itself, and typically moves a centre by 0.1 eV, or by 0.3 for an early metal's d and 0.7 for a metal's p."}, "notes": ["Our DFT code projects the states on free atoms' orbitals, made orthogonal by Löwdin's method, and our own script averages over energy, so counts and shares are approximate.", "A shell's centre is the mean energy of the middle 80% of its filled states, over all its element's atoms, and its marks are the means around their 10% and 90% points. Its count includes its share of the bonds, so a formally empty shell has one too.", "Energies are from the valence-band top, and states are counted down to −17 eV. A shell may have gaps between its marks, so its centre is a mean and needn't be a level. Weight in a distant band can pull a mark far out, and the centre too.", "The shares of the highest filled and the lowest empty state are means over any states that are degenerate with them. Those within 0.3 eV can differ, since a flatter band nearby can outweigh that state.", "The rest of the states lies in shells that aren't named, such as most elements' outer s, or in no orbital, as between the atoms. Most metals' empty p shells aren't projected on, so their neighbours' counts and shares take in part of that weight.", "The d shell of Sc is wide enough to take in part of the neighbours' states, so its weight in the filled states can be too high.", "These states are calculated without spin–orbit coupling, which would split Bi 6p.", "The remaining notes are on the crystal's structure and ground state.", "Without spin–orbit coupling, the gap in r²SCAN of a compound of Pb, Bi or Po can be far wider than the real one, as it is in PbTe and Bi₂Te₃.", "With spin–orbit coupling a gap in r²SCAN is usually too narrow, so it needn't be nearer the real one than the gap without."], "structure": {"cell": {"a": 6.746, "b": 11.701, "c": 6.603, "beta": 109.94}, "sites": [["Li", "2a", 0, 0, 0], ["Li", "4g", 0, 0.334, 0], ["Bi", "4h", 0, 0.1666, 0.5], ["Sc", "2d", 0, 0.5, 0.5], ["S", "4i", 0.2702, 0, 0.7489], ["S", "8j", 0.2409, 0.3437, 0.7528]], "relaxed_in": "r²SCAN", "starting_structure": "a calculated one from the Alexandria database"}, "values": {"filled_shells": {"Bi 6s": {"electrons_per_atom": 2.0, "centre_eV": -9.93, "lower_mark_eV": -13.8, "upper_mark_eV": -2.0}, "Bi 6p": {"electrons_per_atom": 2.1, "centre_eV": null, "lower_mark_eV": null, "upper_mark_eV": -2.5}, "Sc 3d": {"electrons_per_atom": 1.6, "centre_eV": null, "lower_mark_eV": null, "upper_mark_eV": -1.2}, "S 3p": {"electrons_per_atom": 4.9, "centre_eV": -2.42, "lower_mark_eV": -4.4, "upper_mark_eV": -1.0}}, "shares_within_0.3_eV_of_the_valence_band_top_percent": {"S 3p": 82, "Bi 6s": 13, "Sc 3d": 2, "Bi 6p": 1, "the rest": 2}, "shares_within_0.3_eV_of_the_conduction_band_bottom_percent": {"Bi 6p": 57, "S 3p": 16, "Sc 3d": 4, "the rest": 22}, "shares_of_the_highest_filled_state_percent": {"S 3p": 84, "Bi 6s": 14, "the rest": 1}, "shares_of_the_lowest_empty_state_percent": {"Bi 6p": 63, "S 3p": 17, "the rest": 20}}, "ground_state": {"method": "r²SCAN", "program": "our DFT code", "energy_above_hull_meV_per_atom": 15, "magnetic_order": "none"}, "notes_on_the_results": {"notes": ["Part of Bi 6p lies far down, among the s bands, which pull its lower mark down to −12.5 eV, and can pull its centre too, which comes out at −4.85 eV, so neither is given as a value.", "Part of Sc 3d lies far down, among the s bands, which pull its lower mark down to −9.7 eV, and can pull its centre too, which comes out at −2.93 eV, so neither is given as a value."]}, "run_times": {"this_property": ["Our DFT code, r²SCAN single point with density of states (12 atoms, 100 k-points, 900-point k-mesh for the density of states): 42 s on 16 vCPUs (Intel Xeon)."]}}